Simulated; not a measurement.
{"formula": "CaCu2Ga", "space_group": "P6_3/mmc", "property": "orbital make-up of the electronic states", "method": {"name": "r²SCAN, with Löwdin's projections of the states", "program": "our DFT code", "known_error": "In our tests on 61 crystals, our DFT code and VASP agreed within 0.05 eV on a centre and 1 point on a share nine times in ten, but another choice of orbitals often changes a share by 10 to 60% of itself, and typically moves a centre by 0.1 eV, or by 0.3 for an early metal's d and 0.7 for a metal's p."}, "notes": ["Our DFT code projects the states on free atoms' orbitals, made orthogonal by Löwdin's method, and our own script averages over energy, so counts and shares are approximate.", "A shell's centre is the mean energy of the middle 80% of its filled states, over all its element's atoms, and its marks are the means around their 10% and 90% points. Its count includes its share of the bonds, so a formally empty shell has one too.", "Energies are from the Fermi level, and states are counted down to −12 eV, or −17 for Ga 4s and Ga 4p. A shell may have gaps between its marks, so its centre is a mean and needn't be a level. Weight in a distant band can pull a mark far out, and the centre too.", "Densities of states are of both spins, and are converged to about 5%, except beside narrow peaks and in dips. Those at the Fermi level are averaged over about 0.1 eV, so beside a steep edge they take in its tail.", "The rest of the states lies in shells that aren't named, such as most elements' outer s, or in no orbital, as between the atoms. Most metals' empty p shells aren't projected on, so their neighbours' counts and shares take in part of that weight.", "The empty d shell of Ca is projected on for the shares, and not for the counts.", "The d shell of Ca is wide enough to take in part of the neighbours' states, so its weight at the Fermi level can be too high."], "structure": {"cell": {"a": 4.187, "c": 9.918}, "sites": [["Ca", "2c", "1/3", "2/3", 0.25], ["Cu", "4f", "1/3", "2/3", 0.5398], ["Ga", "2a", 0, 0, 0]], "relaxed_in": "r²SCAN", "starting_structure": "a calculated one from the Alexandria database"}, "values": {"filled_shells": {"Cu 3d": {"electrons_per_atom": 9.8, "centre_eV": -3.31, "lower_mark_eV": -4.2, "upper_mark_eV": -2.5}, "Ga 4s": {"electrons_per_atom": 1.4, "centre_eV": -6.82, "lower_mark_eV": -8.7, "upper_mark_eV": -2.0}, "Ga 4p": {"electrons_per_atom": 3.2, "centre_eV": -2.65, "lower_mark_eV": -5.4, "upper_mark_eV": -0.4}}, "states_at_the_fermi_level_per_eV_per_atom": 0.36, "mean_states_per_eV_per_atom_in_ranges_from_the_fermi_level": {"−1.5 to 0 eV": 0.42, "−0.3 to 0 eV": 0.41, "0 to 0.3 eV": 0.36, "0 to 1.5 eV": 0.41}, "shares_at_the_fermi_level_percent": {"Ga 4p": 42, "Ca 3d": 19, "Cu 3d": 13, "Ga 4s": 2, "the rest": 22}, "states_at_the_fermi_level_per_eV_per_atom_of_its_element": {"Ca 3d": 0.28, "Cu 3d": 0.097, "Ga 4s": 0.035, "Ga 4p": 0.61}}, "ground_state": {"method": "r²SCAN", "program": "our DFT code", "energy_above_hull_meV_per_atom": 8, "magnetic_order": "none"}, "notes_on_the_results": {"notes": ["Within 1.5 eV of the Fermi level the density of states, per eV and atom and averaged over about 0.1 eV, is highest (0.50) at +1.10 eV. Within 1.5 eV of the Fermi level it is lowest (0.24) at the upper end of that range."]}, "run_times": {"this_property": ["Our DFT code, r²SCAN single point with density of states, 2 runs (8 atoms, 400 k-points, 2,268-point k-mesh for the density of states): 44 to 45 s each on 4 vCPUs (AMD EPYC).", "Of these, the runs added for the analysis of the shells (methods run: r²SCAN) used 3.0 vCPU-minutes.", "Of these, the runs added for the analysis of the Fermi level (methods run: r²SCAN) used 2.9 vCPU-minutes.", "A calculation may also rest on runs that weren't added for it."]}}